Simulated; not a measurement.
{"fragment": "N", "formula": "N", "covered_by": "NH*, 6 in the cell, or 5.9 a nm²", "face": "Ru(0001)", "about": "Part of a network of reactions for the thermal atomic layer deposition of Ru on itself. The slab was cut from the crystal at rev-vdW-DF2's lattice (a = 2.711, c = 4.276 Å), and is 6.4 Å thick, with its lowest 50% of atoms held. In rev-vdW-DF2's tests of this slab with Cl, CO and an adatom, a finer k-mesh than the energies' moved an energy of adsorption by up to 0.01 eV (0.5%), a wider cell (where the site was the same) by 0.01 eV (0.6%), and more held layers by 0.07 eV (3.3%), where the percentages are of those energies' mean size.", "method": "Plane-wave PAW DFT in our DFT code. rev-vdW-DF2 made the structures and vibrations, from starts that learned potentials proposed, and r²SCAN+rVV10, optB88-vdW and RPBE are single points on those structures. optB88-vdW is close kin to rev-vdW-DF2, so their agreement shows little. RPBE has no dispersion, so it binds large fragments too weakly, to the slab and to each other. A star marks what is adsorbed. Energies are electronic, with no zero-point energy unless they say so. PET-MAD ran with D3 dispersion. The slab is Ru64, with its lowest 32 atoms held, in a cell of 1.02 nm² by 22.5 Å, with a dipole correction. Its k-mesh is 2×2 shifted for structures and 3×3 shifted for energies, which are extrapolated from a Gaussian smearing of 0.2 eV. Each energy had a search for lower electronic states. rev-vdW-DF2's also tested for a magnet, and the other methods have spin only where it found one. In a bond or a structure the slab's atoms are marked (s) and the layer's (l), and z is from the slab's highest atom under the layer alone. Atoms count as bonded within 1.22 times the sum of their covalent radii plus 0.1 Å, and hollows of different stacking aren't told apart. Wavenumbers are with the slab held still, so by the reduced mass the stretch of a bond to one of its atoms is too low, by up to about half where that atom is much the lighter. The layer is held still too, so the stretch of a heavy atom's bond to one of its light atoms can be several times too low. The layer's copies are spectators, and whatever the equation names is added to them. Every structure has that same count, which stay whole on the slab but are arranged anew, and its energy is taken against the layer alone, as its own search arranged it, which needn't be the lowest way. What is added can squeeze the spectators into the rest of a small cell, which can cost more than on a wide face at this coverage. Only a metal atom that is added, bare or in a complex, may bond to spectators, and not if one of its ligands is their like. Any other bond to one counts as another species, and so as another step. Whether such a layer would form, or last at a process's temperature, isn't tested here.", "the_layer_alone_in_rev-vdW-DF2": {"copies_by_their_bonds": {"N to 3 Ru": 6}}, "known_errors": ["Against 9 binding energies of H, O and small molecules on Ru, Rh and Ir, derived from measurements, the mean absolute error was 0.33 eV (29% of the mean size) in rev-vdW-DF2, 0.49 (43%) in r²SCAN+rVV10, 0.33 (29%) in optB88-vdW and 0.29 (25%) in RPBE. In rev-vdW-DF2, all of them were too strong. RPBE's error is mostly that of NH₃ and two alkanes, which it binds too weakly or not at all. In rev-vdW-DF2, 7 differences between them of over 0.2 eV (0.61 on average) were 25% off, and 100% had the right sign. So rev-vdW-DF2 missed our pass mark (0.2 eV and 25%, with differences under 50% off and 85% right in sign). Trends between faces are barely tested. No measured case had a halogen, a precursor or a large ligand, or was on Mo or a compound.", "That check is of clean faces. Among spectators only two values were checked, water's binding among O on Ru and CO's barrier to burning among O on Rh (with 0.44 of a layer, against the measured 0.5), and the mean absolute error was 0.18 eV (20% of the mean size) in rev-vdW-DF2, 0.33 (37%) in r²SCAN+rVV10, 0.18 (21%) in optB88-vdW and 0.27 (30%) in RPBE. These are too few for a pass.", "A lower arrangement may exist. A fragment that is no step's reactant has seldom had such a start.", "Of 161 random states and tops on covered faces, a search twice as long from another seed found one lower by over 0.1 eV for 29 (18%), by 1.12 eV at most, and only a higher one for 25. It found one for 1 of the 2 that had none.", "In 14 random cases with no spin in the narrower cells, VASP's r²SCAN+rVV10 gave the saddles' heights over their two ends within 0.008 eV of this program's on average (1.0% of their mean size), and 0.04 eV at worst."], "search": "The learned potential PET-MAD relaxed 56 starts, and then 32 changes to the lowest. Another learned potential relaxed the lowest again. DFT relaxed 5 of the proposed structures.", "reaction": "NH3(g) → N* + 1.5 H2(g)", "its_energy_eV": {"covered": {"rev-vdW-DF2": 0.06, "r²SCAN+rVV10": 0.21, "optB88-vdW": 0.08, "RPBE": 0.46, "range": "0.40 eV, 198% of their mean size (0.15 eV without RPBE)", "signs": "agree"}, "clean": {"rev-vdW-DF2": -0.37, "r²SCAN+rVV10": -0.38, "optB88-vdW": -0.38, "RPBE": 0.05}}, "rise_from_the_clean_face_eV": {"rev-vdW-DF2": 0.43, "r²SCAN+rVV10": 0.59, "optB88-vdW": 0.46, "RPBE": 0.4, "range": "0.19 eV, 40% of their mean size (0.16 eV without RPBE)", "signs": "agree"}, "in_rev-vdW-DF2": {"bonded": "N to 3 Ru", "bonded_on_the_clean_face": "N to 3 Ru", "bonds_to_the_slab_Å": {"N1–Ru(s)": [1.89, 1.91, 1.96]}, "bader_charge_e": -0.87, "work_function_eV": {"the_layer_alone": 3.56, "with_it": 3.71}, "wavenumbers_cm-1": "475 479 568", "to_the_nearest_spectators_Å": ["N1–N(l) 3.24", "N1–N(l) 4.09", "N1–N(l) 4.57"], "structure_Å": "N1 0.00 0.00 0.96; Ru(s) -1.46 -0.83 -0.04; Ru(s) -0.03 1.59 -0.10; Ru(s) 1.32 -0.84 -0.10; N(l) -2.79 -1.62 1.27; N(l) 3.99 0.80 1.29; N(l) 0.01 4.57 1.14"}, "run_times": ["a search for a fragment's layers with the learned potential PET-MAD (104 atoms): 1,012 s on 16 vCPUs (AMD EPYC).", "anneals by molecular dynamics, and relaxations with a learned potential, and not DFT (76 atoms): 72 s on one shared H100.", "relaxations with a learned potential, and not DFT, 2 runs (76 to 77 atoms): 1 to 2 s each on one shared H100.", "rev-vdW-DF2 relaxation of a slab in our DFT code, 9 runs (76 to 77 atoms): 34 to 54 s each on 16 vCPUs (AMD EPYC).", "rev-vdW-DF2 single point on a slab in our DFT code, with a search for lower electronic states, 3 runs (76 to 77 atoms): 16 to 322 s each on 16 vCPUs (AMD EPYC).", "a search for a fragment's poses with the learned potential PET-MAD (65 atoms): 30 s on 16 vCPUs (AMD EPYC).", "a search for a fragment's poses among spectators with the learned potential PET-MAD (77 atoms): 80 s on 16 vCPUs (AMD EPYC).", "r²SCAN+rVV10 single point on a slab in our DFT code, with a search for lower electronic states, 2 runs (76 to 77 atoms): 102 to 106 s each on 16 vCPUs (AMD EPYC).", "optB88-vdW single point on a slab in our DFT code, with a search for lower electronic states, 2 runs (76 to 77 atoms): 35 to 42 s each on 16 vCPUs (AMD EPYC).", "RPBE single point on a slab in our DFT code, with a search for lower electronic states, 2 runs (76 to 77 atoms): 30 to 32 s each on 16 vCPUs (AMD EPYC).", "rev-vdW-DF2 force constants of an adsorbate by finite differences in our DFT code (77 atoms): 71 s on 16 vCPUs (AMD EPYC)."]}